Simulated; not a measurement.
{"formula": "CaScNi2Al4", "space_group": "Amm2", "property": "plasma frequency and Fermi velocity", "method": {"name": "r²SCAN", "program": "The DFT code and BoltzTraP2 26.3.1", "known_error": "In our tests on 28 metals, its plasma frequencies missed the measured ones by 13% in the median and were mostly too high, most of all in the magnets Fe and FeSn, at 1.7 and 2.6 times the measured."}, "notes": ["BoltzTraP2 interpolated the bands from 672 irreducible k-points. The sums over the Fermi surface are at 300 K, without spin–orbit coupling. The plasma frequency is Drude's, unscreened. All electrons are taken to have one mean free path λ, which isn't calculated. Correlations that make electrons heavier are left out."], "values": {"plasma_frequency_eV": 4.02, "rms_fermi_velocity_1e5_m_per_s": 4.56, "resistivity_times_mean_free_path_1e-16_ohm_m2": 14.8, "lowest_plasma_frequency_eV": 3.39, "highest_plasma_frequency_eV": 4.77, "resistivity_times_mean_free_path_along_best_axis_1e-16_ohm_m2": 11.3, "resistivity_times_mean_free_path_along_worst_axis_1e-16_ohm_m2": 19.4}, "structure": {"cell": {"a": 6.882, "b": 4.01, "c": 9.82}, "sites": [["Ca", "2a", 0, 0, 0], ["Sc", "2b", 0.5, 0, 0.119], ["Ni", "2a", 0, 0, 0.2757], ["Ni", "2b", 0.5, 0, 0.8468], ["Al", "4c", 0.2015, 0, 0.7166], ["Al", "4c", 0.3096, 0, 0.4013]], "relaxed_in": "r²SCAN", "starting_structure": "a calculated one from the Open Quantum Materials Database"}, "ground_state": {"method": "r²SCAN", "program": "dft", "energy_above_hull_meV_per_atom": 38, "magnetic_order": "none"}, "notes_on_the_results": {"notes": ["The plasma frequency is 4.77 eV along b, 3.76 along c and 3.39 along a, with a root mean square of 4.02. On their own k-mesh, these sums have 0.50 states per eV and atom at the Fermi level.", "The resistivity times λ is 11.3 × 10⁻¹⁶ Ω m² along b, 15.9 along c and 19.4 along a, with a harmonic mean of 14.8."]}, "run_times": {"this_property": ["r²SCAN single point with band energies (8 atoms, 320 k-points, bands at 102 k-points): 21 s on 4 vCPUs (AMD EPYC).", "r²SCAN single point with band energies, 4 runs (8 atoms, 320 k-points): from 9 s (bands at 672 k-points) to 17 s (bands at 320 k-points) on 16 vCPUs (AMD EPYC), summing to 55 s.", "BoltzTraP2, band interpolation and Boltzmann transport, 3 runs (8 atoms, 5 bands): from 5 s (102 irreducible k-points) to 7 s (672 irreducible k-points) on 4 vCPUs (AMD EPYC), summing to 18 s.", "Together these used 17 vCPU-minutes."]}}